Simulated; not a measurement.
{"film": "amorphous Ga₂O₃", "defect": "one added H", "method": "Plane-wave PAW DFT in VASP 6.6.1, with the potentials In_d, Ga_d_GW, Zn, O and H, at 450 eV, in a periodic amorphous cell of about 72 metal atoms, made self-consistent at the one k-point (¼, ¼, ¼). Each run begins with a rough one in PBEsol, which in a charged cell gives a BRMIX warning, as it starts from neutral atoms. Every run is a single point at a structure that r²SCAN relaxed in our DFT code, in a cell that a learned potential had quenched. A defect's structure is a minimum from a search about one site. It needn't be the lowest there, nor its charge the stable one. The cell has one defect for about 100 O, and a uniform background cancels any charge. Its O are matched to the perfect film's by the least movement, which also names any vacant site, and a distance from the defect is from the nearest of that site and its H. r²SCAN and LAK are meta-GGAs, and HSE06 is a screened hybrid. A quadrupole coupling, as NMR sees it, is C_Q = eQV_zz/h, where V_zz is the largest principal value in size of the electric field gradient at the nucleus, with the atoms at rest and no spin. η is that tensor's asymmetry, from 0 to 1, and near 1 the sign of C_Q means little. Q is 2.85783 for ²H, −25.58 for ¹⁷O, 772 for ¹¹⁵In, 107 for ⁷¹Ga and 122 for ⁶⁷Zn, in mb (Pyykkö, Mol. Phys. 116, 1328, 2018), the last good to 8%. The cores are frozen, so their polarisation is left out. The atoms described are any H, any hydroxyl's O, the nearest metal to any H on metal and, where electrons are trapped, the nearby metal or pair of metals whose spheres gain most s electrons in r²SCAN. Beside an H, those must also match the metals that hold the electrons in our DFT code. If that leaves no O or no metal, the most changed one is added, which is that within 4 Å whose 1s level the defect moves most, up or down. In, Ga and Zn count as bonded to O within 2.65, 2.35 and 2.5 Å, and to H within 2.45, 2.2 and 2.25, and H to O within 1.3.", "film's_making": "The film is modelled by 8 cubic, periodic and stoichiometric cells of 180 atoms, with no surface and no hydrogen of their own. A learned potential cooled each from a melt, at 10 K/ps from 1,900 to 700 K, at no pressure. r²SCAN relaxed the cells to zero pressure, though a cube keeps a shear stress of about 1 GPa, and aged them: it put a vacancy (neutral, and +2) or a proton at each O, or a hydride beside each metal atom, relaxed, undid that and relaxed again, and kept any form that was over 0.04 eV lower with no O–O or metal–metal bond. A wider search can still find lower ones. A sputtered or ALD film isn't made so, and its structure may differ.", "known_errors": "Against PySCF's r²SCAN with all electrons in 11 small molecules, the gradients at In, Ga and Zn were on average 10 to 12% too small with the usual potentials, and 2 to 4% with semicore ones, which free the next s and p shells. With either they were about 4% too small at O, and 3% too large at H. In four cells of amorphous InGaZnO₄, semicore potentials raised In's by 10%, Ga's by 9% and Zn's by 4%. No value here is corrected for that. In five defects' cells with the usual potentials, a cutoff of 600 eV or four k-points moved an element's in r²SCAN by under 1% on average. No larger cell was tried, and no second code has repeated a film.", "lab_check": "Against seven measured couplings of Zn, Ga and O in crystalline oxides and hydroxides, r²SCAN's median miss was 20%, which misses our bar of 15%, LAK's 20% and HSE06's 18%. r²SCAN's were 20 to 26% too small at three Ga, 43% at the one Zn, and up to 17% too large at three O. With semicore potentials, which we tried afterwards, its median miss was 18%. We found none at In or H, or in a film.", "series": "Quadrupole couplings: added H atoms in amorphous Ga₂O₃", "cell": {"name": "cell 5, site 165", "atoms_with_no_defect": "Ga72 O108", "side_Å": 12.87, "film's_density_g/cm³": 5.26}, "charge": "−1", "hydrogen_is": "a hydroxyl", "atoms_within_4_Å_of_the_defect_or_described_below,_by_their_numbers_in_this_cell,_xyz_in_Å": "H 180: 0.00 0.00 0.00; O 78: -0.46 0.60 0.62; O 165: 0.19 -1.82 -0.75; Ga 42: 0.08 -0.02 2.25; O 106: -1.73 -0.03 -1.70; O 115: 2.33 0.50 0.74; O 160: 0.99 1.60 -1.65; Ga 59: -2.36 0.88 -0.02; O 93: -0.24 -1.81 1.93; Ga 20: -1.70 -1.81 -0.95; Ga 22: -0.35 0.82 -2.65; Ga 39: 2.00 2.17 0.03; O 75: -2.79 -0.95 0.35; Ga 4: 0.74 -2.92 0.72; O 123: -1.81 2.52 -0.82; O 177: 0.69 2.99 1.22; Ga 2: 3.26 -0.91 -0.13; Ga 41: 1.04 -2.22 -2.47; O 126: 0.35 -0.77 -3.50; O 105: 1.59 -0.10 3.23; O 119: 2.68 -1.63 -1.78; O 111: -2.78 1.52 1.76; O 143: 2.55 -2.46 0.83; Ga 6: -0.64 3.68 0.09; O 113: -0.91 0.55 3.76; O 80: -1.71 -3.52 -0.17; Ga 44: 0.85 4.82 -1.50", "about_this_form": ["Its H is bonded as at charge +1, and metals nearby trap the two further electrons. Except in Ga-rich films with no In, such forms nearly always lie over their site's form at +1 in HSE06, even with the Fermi level at the conduction edge.", "The film doesn't go back once this defect is undone, so its changes include a lasting rearrangement."], "nuclei": [{"nucleus": "²H of atom 180", "is": "a hydroxyl's H", "neighbours_(and_how_many_O_each_metal_has)": "nearest O at 0.978 and 1.98 Å; its O has Ga at 1.83 Å (4 O), Ga at 2.03 Å (6 O)", "C_Q_MHz": {"r²SCAN": 0.251, "LAK": 0.249, "HSE06": 0.252}, "η": {"r²SCAN": 0.12, "LAK": 0.13, "HSE06": 0.12}}, {"nucleus": "¹⁷O of atom 78", "is": "a hydroxyl's O", "neighbours_(and_how_many_O_each_metal_has)": "Ga at 1.83 Å (4 O), Ga at 2.03 Å (6 O); H at 0.978 Å", "from_the_defect_Å": 0.98, "in_the_perfect_film": "Ga at 1.81 Å (4 O), Ga at 1.83 Å (4 O), Ga at 2.09 Å (6 O)", "moved_from_there_Å": 1.41, "in_the_perfect_film_in_r²SCAN": {"C_Q_MHz": -5.11, "η": 0.91}, "C_Q_MHz": {"r²SCAN": 7.48, "LAK": 7.42, "HSE06": 7.56}, "η": {"r²SCAN": 0.59, "LAK": 0.68, "HSE06": 0.58}}, {"nucleus": "⁷¹Ga of atom 44", "is": "a metal with a share of the trapped electrons", "neighbours": "O at 1.88, 1.89 and 1.93 Å; nearest metal Ga at 2.45 Å", "from_the_defect_Å": 5.11, "in_the_perfect_film": "O at 1.81, 1.82, 1.85 and 1.86 Å; nearest metal Ga at 3.03 Å", "moved_from_there_Å": 0.29, "s_electrons_gained_in_r²SCAN": 0.12, "in_the_perfect_film_in_r²SCAN": {"C_Q_MHz": 11.1, "η": 0.68}, "C_Q_MHz": {"r²SCAN": -27.3, "LAK": -29.0, "HSE06": -28.4}, "η": {"r²SCAN": 0.46, "LAK": 0.44, "HSE06": 0.44}}, {"nucleus": "⁷¹Ga of atom 6", "is": "a metal with a share of the trapped electrons", "neighbours": "O at 1.88, 1.88 and 1.97 Å; nearest metal Ga at 2.45 Å", "from_the_defect_Å": 3.74, "in_the_perfect_film": "O at 1.83, 1.84, 1.86 and 1.87 Å; nearest metal Ga at 2.91 Å", "moved_from_there_Å": 0.82, "s_electrons_gained_in_r²SCAN": 0.09, "in_the_perfect_film_in_r²SCAN": {"C_Q_MHz": -18.5, "η": 0.52}, "C_Q_MHz": {"r²SCAN": 24.7, "LAK": 25.5, "HSE06": 25.2}, "η": {"r²SCAN": 0.53, "LAK": 0.56, "HSE06": 0.54}}], "other_atoms_within_4_Å": {"columns": "the atom (and its neighbours), its distance from the defect in Å, C_Q in MHz in the perfect film in r²SCAN, the same here in r²SCAN, LAK and HSE06, and η here in r²SCAN", "rows": ["O 165 (Ga3) 1.98 5.01 3.81 3.60 3.93 0.55", "Ga 42 (4 O) 2.25 21.0 -24.6 -24.5 -25.4 0.74", "O 106 (Ga4) 2.42 -2.58 1.87 1.79 1.96 0.55", "O 115 (Ga3) 2.49 4.67 4.18 3.99 4.30 0.55", "O 160 (Ga3) 2.50 5.27 -5.32 -5.08 -5.46 0.96", "Ga 59 (6 O, was 5 O) 2.52 20.7 16.7 17.1 17.3 0.90", "O 93 (Ga3) 2.66 5.64 5.52 5.19 5.68 0.41", "Ga 20 (5 O) 2.66 13.8 9.6 9.7 9.8 0.94", "Ga 22 (5 O, was 4 O) 2.80 -23.5 -21.6 -21.8 -22.6 0.31", "Ga 39 (5 O, was 6 O) 2.95 -17.9 11.6 11.7 12.0 0.87", "O 75 (Ga3) 2.96 5.30 5.50 5.06 5.73 0.45", "Ga 4 (5 O) 3.10 -12.9 -11.9 -12.0 -12.2 0.61", "O 123 (Ga3) 3.21 3.42 3.72 3.47 3.85 0.50", "O 177 (Ga3) 3.30 5.83 5.02 4.77 5.17 0.21", "Ga 2 (5 O) 3.39 19.6 17.5 17.4 18.0 0.82", "Ga 41 (5 O) 3.48 9.9 -12.1 -12.2 -12.5 0.29", "O 126 (Ga3) 3.60 5.11 5.18 4.87 5.37 0.36", "O 105 (Ga3) 3.61 5.70 5.68 5.32 5.87 0.35", "O 119 (Ga3) 3.61 4.61 4.70 4.28 4.93 0.82", "O 111 (Ga3) 3.62 4.86 5.82 5.56 5.96 0.61", "O 143 (Ga3) 3.64 6.17 6.14 5.72 6.34 0.25", "O 113 (Ga3) 3.90 5.58 5.64 5.23 5.86 0.32", "O 80 (Ga3) 3.92 4.52 4.11 3.86 4.28 0.75"]}, "run_times": ["r²SCAN ground state, with core levels and field gradients, in VASP, 2 runs (180 to 181 atoms): 709 to 764 s each on 16 vCPUs (AMD EPYC).", "LAK ground state, with core levels and field gradients, in VASP (181 atoms): 768 s on 16 vCPUs (AMD EPYC).", "HSE06 ground state, with core levels and field gradients, in VASP (181 atoms): 3,254 s on 16 vCPUs (Intel Xeon)."]}